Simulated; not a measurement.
{"formula": "Ca6Ga2O", "space_group": "P2_1/c", "property": "relaxed structure and formation energy", "method": {"name": "r²SCAN", "program": "dft", "known_error": "On alloys and other crystals with few anions or none in our tests, it missed measured formation enthalpies by 0.05 eV per atom and volumes by 1.5% on average. Its competing phases and elements may have used one too. Put on one zero, their energies agreed within 0.13 meV per atom in nine of ten, but about one magnetic run in fifty ended in another state."}, "notes": ["The hull is built from a list of measured and predicted phases of these elements, in the same method. Most of those were relaxed by a learned potential and then loosely by DFT, which in a few left the potential's cell as it was.", "The states at the Fermi level are averaged over about 0.1 eV.", "A label such as Ca1 counts that element's sites, in the structure's order.", "The formation energy is relative to fcc Ca, α-Ga and O₂ molecules.", "Our list of phases has no other structure of this formula, so none was compared.", "r²SCAN can give a metal moments that are too large, or that the real one lacks, and can choose the wrong order."], "caution": "Some of these results are doubtful; see the notes after them.", "values": {"formation_energy_eV_per_atom": -0.937, "energy_above_hull_meV_per_atom": 63, "cohesive_energy_eV_per_atom": 3.27, "band_gap_eV": 0.0, "states_at_fermi_level_per_eV_per_atom": 0.45, "unenhanced_sommerfeld_coefficient_mJ_per_K2_per_mol_of_atoms": 1.06, "density_g_per_cm3": 2.77, "volume_Å3_per_atom": 26.41, "magnetic_order": "ferromagnetic", "kind_of_order_is_decided_in_this_method": false, "net_moment_μB_per_formula_unit": 1.96, "dimensions_of_bonding": 3, "is_polar": false, "nearest_neighbours_Å": {"Ca–O": 2.4, "Ca–Ga": 3.03}, "neighbours": {"Ca1": "1 O at 2.40 Å and 2 Ga at 3.03 and 3.15 Å", "Ca2": "1 O at 2.42 Å, 3 Ga (1 at 3.05, 1 at 3.29 and 1 at 3.42 Å) and 4 Ca (1 at 3.41, 1 at 3.42 and 2 at 3.43 Å)", "Ca3": "1 O at 2.43 Å, 3 Ga (1 at 3.03, 1 at 3.26 and 1 at 3.43 Å) and 4 Ca (1 at 3.40 and 3 at 3.43 Å)", "Ga": "8 Ca at 3.03 to 3.43 Å", "O": "6 Ca (2 at 2.40, 2 at 2.42 and 2 at 2.43 Å) [OCa₆ octahedron]"}, "lowest_mixture_of_other_formulas": [{"formula": "Ca28Ga11", "space_group": "Imm2", "share_of_atoms": 0.762, "formation_energy_eV_per_atom": -0.362, "structure_is_from": "the Materials Project"}, {"formula": "CaO", "space_group": "Fm-3m", "share_of_atoms": 0.222, "formation_energy_eV_per_atom": -3.219, "structure_is_from": "the Materials Project"}, {"formula": "Ca8Ga7", "space_group": "P2_13", "share_of_atoms": 0.015, "formation_energy_eV_per_atom": -0.519, "structure_is_by_analogy": true}], "energy_above_that_mixture_meV_per_atom": 63}, "structure": {"cell": {"a": 6.897, "b": 7.067, "c": 11.92, "beta": 125.09}, "sites": [["Ca", "4e", 0.1593, 0.0142, 0.2397], ["Ca", "4e", 0.2368, 0.7207, 0.0415], ["Ca", "4e", 0.3228, 0.1986, 0.0422], ["Ga", "4e", 0.2643, 0.0495, 0.7499], ["O", "2a", 0, 0, 0]], "relaxed_in": "r²SCAN", "before_relaxation": {"source": "a calculated one from the Alexandria database", "space_group": "P2_1/c", "cell": {"a": 6.826, "b": 7.252, "c": 11.936, "beta": 123.92}, "sites": [["Ca", "4e", 0.1534, 0.0168, 0.2391], ["Ca", "4e", 0.2238, 0.7101, 0.0422], ["Ca", "4e", 0.3365, 0.1846, 0.0437], ["Ga", "4e", 0.2756, 0.0719, 0.7501], ["O", "2a", 0, 0, 0]]}}, "notes_on_the_results": {"notes": ["DFT reaches this structure both by itself and after a learned potential has taken the relaxation's first steps. No distortion of lower symmetry was looked for, except any that an order of spins or orbitals brings, so the crystal may be unstable against one.", "The magnetic order is undecided, since a rougher run with opposed spins, which are slight within the atomic spheres, ended near or below parallel spins and wasn't followed up."]}, "run_times": {"relaxation_and_ground_state": ["The learned potential PET-MAD, first guess at the structure, which DFT may not use (18 atoms): 14 s on 4 vCPUs (AMD EPYC).", "r²SCAN single point, 10 runs: from 17 s (18 atoms, 72 k-points, light settings) to 4.0 min (18 atoms, 72 k-points, spin-polarised, light settings) on 4 vCPUs, summing to 13 min.", "r²SCAN single point, 8 runs (spin-polarised): from 35 s to 65 s (both of those: 36 atoms, 36 k-points, light settings) on 16 vCPUs, summing to 6.2 min.", "r²SCAN single point (36 atoms, 36 k-points, spin-polarised, light settings): 4 s on one H100 GPU.", "r²SCAN relaxation, 4 runs (18 atoms): from 10 s (80 k-points, 3 steps) to 30 s (90 k-points, spin-polarised, 6 steps) on 16 vCPUs (AMD EPYC), summing to 91 s.", "r²SCAN relaxation (18 atoms, 200 k-points, spin-polarised, 5 steps): 6 s on one H100 GPU.", "r²SCAN single point (18 atoms, 72 k-points, spin-polarised, light settings): 1.8 min on 16 vCPUs (Intel Xeon).", "r²SCAN single point with band energies (18 atoms, 200 k-points, bands at 162 k-points, spin-polarised): 5 s on one H100 GPU.", "r²SCAN single point with band energies (18 atoms, 200 k-points, bands at 5 k-points, spin-polarised): 76 s on 4 vCPUs (AMD EPYC).", "Together these used 3.5 vCPU-hours and 15 s of an H100."]}}